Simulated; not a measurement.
{"formula": "FeNi5Al6", "space_group": "Cmmm", "property": "relaxed structure and formation energy", "method": {"name": "r²SCAN", "program": "dft", "known_error": "On magnetic metals in our tests, it missed measured formation enthalpies by 0.08 eV per atom and volumes by 2% on average. Its competing phases and elements may have used any of our builds. Put on one zero, their energies agreed within 0.13 meV per atom in nine of ten, but about one magnetic run in fifty ended in another state."}, "notes": ["A learned potential took the relaxation's first steps, and DFT finished it. No distortion of lower symmetry was looked for, except any that an order of spins or orbitals brings, so the crystal may be unstable against one.", "The hull is built from a list of measured and predicted phases of these elements, in the same method. Most of those were relaxed by a learned potential and then loosely by DFT, which in a few left the potential's cell as it was.", "In our tests the cohesive energies of 22 transition metals missed by 0.4 eV per atom on average, and a compound carries its elements' errors in proportion.", "The states at the Fermi level are averaged over about 0.1 eV.", "A label such as Ni1 counts that element's sites, in the structure's order.", "The formation energy is relative to ferromagnetic bcc Fe, ferromagnetic fcc Ni and fcc Al.", "Our list of phases has no other structure of this formula, so none was compared.", "r²SCAN puts the magnetic metals Cr, Fe and Co too low in energy beside many of their compounds, so one that has been made can seem unstable, most of all where that element is among its competing phases. In our tests, the formation energies of CoSb, Co₂P, Zr₂Co, HfCo₂, FeGe, FeSi and Cr₃Si lay about 0.1 to 0.2 eV per atom above measured ones, but those of Pt's alloys with Cr or Fe (CrPt₃, FePt, FePt₃ and Fe₃Pt) lay about as far below.", "r²SCAN can give a metal moments that are too large, or that the real one lacks, and can choose the wrong order."], "structure": {"cell": {"a": 4.042, "b": 12.132, "c": 5.767}, "sites": [["Fe", "2a", 0, 0, 0], ["Ni", "2d", 0, 0, 0.5], ["Ni", "4i", 0, 0.3308, 0], ["Ni", "4j", 0, 0.3306, 0.5], ["Al", "4l", 0, 0.5, 0.2491], ["Al", "8n", 0, 0.1653, 0.2496]], "relaxed_in": "r²SCAN", "before_relaxation": {"source": "a calculated one from the Alexandria database", "space_group": "Cmmm", "cell": {"a": 4.071, "b": 12.219, "c": 5.816}, "sites": [["Fe", "2a", 0, 0, 0], ["Ni", "2d", 0, 0, 0.5], ["Ni", "4i", 0, 0.3324, 0], ["Ni", "4j", 0, 0.3303, 0.5], ["Al", "4l", 0, 0.5, 0.2485], ["Al", "8n", 0, 0.1651, 0.2489]]}}, "values": {"formation_energy_eV_per_atom": -0.604, "energy_above_hull_meV_per_atom": 10, "cohesive_energy_eV_per_atom": 4.73, "band_gap_eV": 0.0, "states_at_fermi_level_per_eV_per_atom": 0.36, "unenhanced_sommerfeld_coefficient_mJ_per_K2_per_mol_of_atoms": 0.84, "density_g_per_cm3": 6.0, "volume_Å3_per_atom": 11.78, "magnetic_order": "ferromagnetic", "kind_of_order_is_decided_in_this_method": true, "net_moment_μB_per_formula_unit": 1.72, "dimensions_of_bonding": 3, "is_polar": false, "nearest_neighbours_Å": {"Fe–Al": 2.47, "Ni–Al": 2.47}, "neighbours": {"Fe": "8 Al (4 at 2.47 and 4 at 2.48 Å) and 6 Ni at 2.88 Å", "Ni1": "8 Al (4 at 2.47 and 4 at 2.49 Å), 4 Ni at 2.88 Å and 2 Fe at 2.88 Å", "Ni2": "8 Al (2 at 2.47, 4 at 2.48 and 2 at 2.51 Å), 4 Ni (2 at 2.82 and 2 at 2.88 Å) and 2 Fe at 2.88 Å", "Ni3": "8 Al (2 at 2.47, 4 at 2.48 and 2 at 2.51 Å) and 6 Ni (2 at 2.81 and 4 at 2.88 Å)", "Al1": "2 Fe at 2.48 Å, 6 Ni (2 at 2.49 and 4 at 2.51 Å) and 6 Al (4 at 2.85, 1 at 2.87 and 1 at 2.89 Å)", "Al2": "1 Fe at 2.47 Å, 7 Ni (3 at 2.47 and 4 at 2.48 Å) and 6 Al (2 at 2.85, 3 at 2.88 and 1 at 2.89 Å)"}, "lowest_mixture_of_other_formulas": [{"formula": "NiAl", "space_group": "Pm-3m", "share_of_atoms": 0.583, "formation_energy_eV_per_atom": -0.676, "structure_is_from": "the Materials Project"}, {"formula": "Ni3Al4", "space_group": "Ia-3d", "share_of_atoms": 0.292, "formation_energy_eV_per_atom": -0.654, "structure_is_from": "the Materials Project"}, {"formula": "Fe2Al", "space_group": "P-3m1", "share_of_atoms": 0.125, "formation_energy_eV_per_atom": -0.227, "structure_is_from": "Alexandria"}], "energy_above_that_mixture_meV_per_atom": 10}, "notes_on_the_results": {"notes": ["The relaxed crystal is itself among the listed phases, one from Alexandria."]}, "run_times": {"relaxation_and_ground_state": ["The learned potential PET-OMat, first guess at the structure, which DFT may not use (12 atoms): 9 s on 4 vCPUs (AMD EPYC).", "r²SCAN single point, 2 runs (12 atoms): 12 s (72 k-points, spin-polarised) and 12 s (320 k-points, light settings) on 4 vCPUs (AMD EPYC).", "r²SCAN single point, 17 runs (spin-polarised): from 8 s (12 atoms, 270 k-points, light settings) to 66 s (48 atoms, 96 k-points, light settings) on 16 vCPUs (AMD EPYC), summing to 5.6 min.", "r²SCAN relaxation, 3 runs (spin-polarised): from 15 s (12 atoms, 270 k-points, 5 steps) to 40 s (24 atoms, 288 k-points, 4 steps) on 16 vCPUs (AMD EPYC), summing to 85 s.", "r²SCAN single point with band energies (12 atoms, 576 k-points, bands at 261 k-points, spin-polarised): 27 s on 16 vCPUs (AMD EPYC).", "Together these used 2.0 vCPU-hours."]}}